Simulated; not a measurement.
{"material": "amorphous SiO₂/largely crystalline HfO₂ with an oxide layer of 75% Nb and 25% Sc", "family": "dipole layers between amorphous silica and largely crystalline hafnia", "design": {"dopant": "Sc", "codopant": "Nb", "share": 75}, "added_cations_1e14_per_cm2": {"Nb": 5.44, "Sc": 1.81}, "method": "Learned potentials made this structure. NEP89 quenched the two films, and PET-MAD relaxed them, and then, with every mass set to 25 u, melted the middle of the stack at 5000 K, held it at 3200 K for 4.5 ps, cooled it to 1400 K in 9 ps and then to 100 K, and relaxed it. r²SCAN at 500 eV (PAW, Γ point, dipole correction) then relaxed it for up to 12 steps, towards 0.12 eV/Å. Atoms tagged 0 stayed where the potentials put them, and those tagged 2 moved as one body. The undoped stacks' and crystalline oxides' values were calculated beforehand in the DFT code, with the same PAW files. A threshold shift is the vacuum step of a blank, which is the same stack with a layer of HfO₂, less this stack's.", "check_against_measurements": "This method missed its check: for six elements, differences between mean shifts were 0.32 V off, where 0.25 was allowed and predicting no change gives 0.44. That supports a large change's direction, and not its size. The other quantities are unchecked. No measured shift was compared for Nb. Measured with Sc alone, in other stacks: −0.05 V for a whole film of its oxide, with fixed charge taken out (Adachi et al., ECS Transactions 11(4), 157, 2007).", "limits": "There is no silicon channel, gate metal or fixed charge, and the layer was put at the interface by hand. The potentials have no explicit long-range electrostatics. PET-MAD's energies favour large dipoles more than r²SCAN's do, so it probably exaggerates differences between layers. The slab's free faces can set its gap. The melt's height is fixed by an assumed volume for each oxide, which the added thickness mostly repeats.", "note": "This is one small glass. Its step scatters from glass to glass by 0.6 to 1.2 V, depending on the layer, so only the mean of many is a prediction. A state's shares are as the DFT code divides it among the atoms, and another division would give other shares.", "zero_of_the_shifts": "The blank only adds HfO₂ to HfO₂, which should shift nothing, yet its vacuum step lies 0.26 ± 0.05 V from that of the stack with no layer, for an unknown cause. So the zero of these shifts is unsure by about that much, and those from the blank were mostly more negative than the measured ones. This layer's mean shift is negative from the blank and positive from the stack with no layer, so the calculation doesn't show which way it moves a threshold.", "threshold_shift_of_all_cells_V": {"mean": -0.205, "standard_error": 0.066, "cells": 126, "mean_from_the_stack_with_no_layer": 0.056}, "r2SCAN": {"vacuum_step_hafnia_less_silica_eV": -1.824, "slab_gap_eV": 3.151, "highest_filled_state_shares": {"O": 0.95, "Si": 0.02, "Hf": 0.01, "Nb": 0.01, "Sc": 0.0}, "lowest_empty_state_shares": {"O": 0.34, "Si": 0.0, "Hf": 0.04, "Nb": 0.6, "Sc": 0.02}, "threshold_shift_V": -0.001, "largest_force_left_eV_per_angstrom": 0.09, "dopants": {"Nb": {"effective_coordination_number": 4.41, "oxygen_bond_angstrom": 1.897, "share_of_its_oxygens_on_Si": 0.2, "share_of_its_oxygens_on_Hf": 0.44}, "Sc": {"effective_coordination_number": 4.7, "oxygen_bond_angstrom": 2.057, "share_of_its_oxygens_on_Si": 0.1, "share_of_its_oxygens_on_Hf": 0.3}}, "Si_O_Si_bridges": 45, "oxygens_on_one_Si": 6, "O_O_bonds": 0}, "structure_from_the_learned_potentials": {"cell_angstrom": [10.5, 10.5, 30.0], "elements": "O Si O O O O O O Si Si O O O Si O O O Si O O Si O O O Si Si O Si Si Si Si O O O O O O Si Si O Si O Si O O O O O Si Si O O O Si O O O Si O O Si O Si O O Si Si O O O O O Hf O O O Hf O O O O O O O O O Hf O Hf O O O O O O O Hf O O O O O Hf O Hf O O O Hf O Hf Hf Hf O O O Hf O Hf Hf O O O Hf Hf O Hf O Hf O O Hf O O O Hf O Hf Hf Hf O Hf O O O Nb O O O Nb O O Sc O O Nb Sc O O Nb O Nb O O O O O O O Nb", "tags": "11000011000111110101000110110001100010001001010111000100100101010110100021211122221122221212212211122111121222221212111121122122212211111212211111111111111111111111111111", "positions_angstrom": [[0.821, 3.942, 12.719], [0.731, 1.181, 9.513], [7.84, 9.416, 5.944], [8.157, 5.403, 7.733], [1.144, 0.239, 6.191], [3.814, 4.537, 5.931], [6.53, 8.384, 10.403], [6.905, 0.782, 9.906], [5.002, 1.686, 6.466], [2.759, 5.348, 6.894], [5.724, 2.92, 5.72], [4.57, 1.594, 12.53], [4.843, 10.135, 10.777], [4.485, 10.475, 12.346], [10.167, 6.669, 11.976], [5.28, 6.903, 12.493], [7.448, 3.324, 9.242], [9.0, 5.584, 11.599], [1.737, 1.59, 8.313], [2.98, 9.894, 12.494], [8.158, 5.497, 6.106], [0.932, 2.723, 5.993], [3.029, 6.828, 6.312], [9.286, 4.927, 10.144], [9.858, 8.27, 12.048], [9.995, 9.21, 8.996], [9.607, 8.69, 10.488], [1.321, 2.746, 11.789], [6.322, 9.556, 6.51], [4.019, 7.942, 6.928], [8.679, 4.283, 8.784], [5.458, 5.862, 10.198], [1.101, 4.66, 15.406], [1.177, 5.092, 6.793], [6.14, 9.698, 8.128], [0.122, 8.522, 5.948], [1.23, 1.362, 12.663], [4.744, 5.787, 8.79], [5.435, 4.437, 6.175], [9.903, 0.354, 9.046], [6.196, 6.972, 11.153], [5.652, 0.36, 5.85], [0.051, 3.935, 6.57], [4.841, 4.244, 12.541], [9.838, 3.474, 7.965], [5.226, 2.874, 10.352], [8.956, 8.503, 7.984], [1.525, 0.101, 10.445], [1.545, 10.394, 12.048], [6.288, 2.204, 9.355], [4.578, 7.365, 8.365], [5.369, 8.294, 6.096], [9.338, 4.465, 5.617], [4.499, 5.667, 13.235], [8.583, 6.984, 5.706], [2.973, 9.179, 6.837], [0.411, 2.468, 10.455], [1.333, 9.26, 6.794], [5.412, 1.902, 8.011], [2.811, 3.075, 11.278], [9.041, 8.372, 6.362], [5.106, 9.872, 13.7], [1.845, 1.586, 6.693], [9.358, 0.61, 19.053], [5.596, 4.886, 7.737], [4.365, 2.958, 11.697], [6.107, 9.839, 9.774], [3.397, 1.702, 6.283], [0.551, 9.235, 12.556], [3.217, 5.222, 8.477], [0.969, 8.95, 8.351], [6.674, 5.241, 5.476], [6.495, 7.8, 24.097], [9.171, 4.511, 18.669], [10.451, 6.061, 24.471], [1.725, 2.669, 16.989], [8.076, 9.5, 19.36], [9.33, 2.646, 20.748], [2.393, 9.557, 24.518], [5.198, 9.549, 24.467], [2.712, 4.302, 22.694], [10.492, 4.313, 22.508], [4.08, 9.774, 20.631], [6.636, 2.763, 20.079], [2.394, 6.052, 24.512], [7.967, 0.803, 22.707], [6.493, 0.8, 24.094], [7.639, 9.554, 24.524], [0.023, 4.438, 20.402], [10.498, 0.804, 22.511], [8.797, 8.451, 13.309], [10.443, 2.565, 24.462], [2.717, 0.802, 22.703], [4.01, 4.295, 18.849], [5.248, 7.794, 22.509], [7.97, 7.807, 22.713], [2.82, 9.378, 19.0], [1.414, 6.02, 20.634], [4.367, 1.387, 18.66], [5.241, 4.299, 22.501], [2.387, 2.556, 24.513], [1.588, 7.744, 18.743], [5.443, 0.862, 20.395], [9.351, 9.468, 20.933], [2.629, 2.576, 18.795], [0.0, 7.818, 22.518], [9.247, 4.646, 15.926], [7.964, 4.308, 22.701], [3.832, 6.051, 22.984], [7.634, 2.554, 24.513], [9.082, 6.057, 22.997], [1.244, 4.306, 24.091], [2.806, 6.104, 19.136], [5.247, 0.796, 22.506], [1.348, 9.477, 20.6], [5.196, 6.045, 24.463], [5.571, 7.692, 20.344], [9.294, 7.83, 18.916], [0.208, 7.741, 20.396], [7.902, 6.412, 18.237], [5.192, 2.552, 24.46], [6.61, 5.898, 20.024], [9.842, 2.346, 17.375], [1.25, 7.807, 24.101], [1.244, 0.806, 24.096], [1.281, 4.586, 18.602], [3.833, 9.553, 22.99], [7.639, 6.05, 24.522], [9.077, 2.557, 22.988], [4.121, 6.012, 20.866], [10.449, 9.565, 24.482], [3.828, 2.553, 22.983], [4.144, 2.523, 20.895], [6.786, 8.042, 18.68], [6.614, 9.546, 20.736], [8.319, 2.375, 18.866], [7.192, 2.673, 17.182], [6.49, 4.301, 24.089], [0.37, 0.749, 20.396], [9.086, 9.557, 23.002], [2.718, 7.805, 22.706], [5.356, 4.284, 20.423], [1.335, 2.643, 20.338], [9.389, 6.062, 20.91], [8.807, 4.584, 12.876], [3.839, 9.816, 15.311], [3.309, 8.12, 15.066], [9.9, 9.944, 15.903], [3.199, 5.882, 16.921], [5.699, 1.592, 17.193], [4.109, 7.681, 19.023], [4.587, 3.031, 16.461], [0.647, 1.081, 15.995], [2.331, 0.381, 15.17], [0.354, 7.356, 15.038], [9.354, 8.33, 15.188], [2.181, 6.483, 15.075], [6.828, 0.631, 18.713], [2.935, 5.909, 13.395], [4.777, 4.909, 16.546], [7.64, 6.409, 11.501], [0.149, 3.994, 17.086], [6.288, 5.458, 17.391], [5.069, 5.479, 14.799], [10.13, 2.325, 14.701], [5.654, 0.321, 15.953], [3.644, 9.692, 17.217], [8.313, 7.367, 16.416], [1.757, 0.672, 18.788], [10.094, 4.057, 14.214]]}, "structure_after_r2SCAN": {"cell_angstrom": [10.5, 10.5, 30.0], "elements": "O Si O O O O O O Si Si O O O Si O O O Si O O Si O O O Si Si O Si Si Si Si O O O O O O Si Si O Si O Si O O O O O Si Si O O O Si O O O Si O O Si O Si O O Si Si O O O O O Hf O O O Hf O O O O O O O O O Hf O Hf O O O O O O O Hf O O O O O Hf O Hf O O O Hf O Hf Hf Hf O O O Hf O Hf Hf O O O Hf Hf O Hf O Hf O O Hf O O O Hf O Hf Hf Hf O Hf O O O Nb O O O Nb O O Sc O O Nb Sc O O Nb O Nb O O O O O O O Nb", "tags": "11000011000111110101000110110001100010001001010111000100100101010110100021211122221122221212212211122111121222221212111121122122212211111212211111111111111111111111111111", "positions_angstrom": [[0.899, 4.008, 12.601], [0.742, 1.167, 9.507], [7.84, 9.416, 5.944], [8.157, 5.403, 7.733], [1.144, 0.239, 6.191], [3.814, 4.537, 5.931], [6.579, 8.44, 10.392], [6.953, 0.792, 9.883], [5.002, 1.686, 6.466], [2.759, 5.348, 6.894], [5.724, 2.92, 5.72], [4.619, 1.635, 12.517], [4.844, 10.194, 10.69], [4.565, 10.525, 12.267], [10.224, 6.669, 11.972], [5.376, 6.975, 12.442], [7.448, 3.324, 9.242], [9.048, 5.604, 11.557], [1.737, 1.59, 8.313], [3.069, 9.948, 12.502], [8.158, 5.497, 6.106], [0.932, 2.723, 5.993], [3.029, 6.828, 6.312], [9.328, 4.927, 10.12], [9.948, 8.279, 12.03], [9.995, 9.21, 8.996], [9.646, 8.692, 10.488], [1.37, 2.753, 11.736], [6.322, 9.556, 6.51], [4.019, 7.942, 6.928], [8.679, 4.283, 8.784], [5.5, 5.887, 10.177], [1.3, 4.784, 15.205], [1.177, 5.092, 6.793], [6.14, 9.698, 8.128], [0.122, 8.522, 5.948], [1.297, 1.383, 12.639], [4.744, 5.787, 8.79], [5.435, 4.437, 6.175], [9.903, 0.354, 9.046], [6.264, 7.01, 11.095], [5.652, 0.36, 5.85], [0.051, 3.935, 6.57], [4.846, 4.297, 12.48], [9.838, 3.474, 7.965], [5.264, 2.881, 10.338], [8.956, 8.503, 7.984], [1.567, 0.1, 10.43], [1.628, 10.412, 12.03], [6.304, 2.2, 9.338], [4.578, 7.365, 8.365], [5.369, 8.294, 6.096], [9.338, 4.465, 5.617], [4.55, 5.748, 13.13], [8.583, 6.984, 5.706], [2.973, 9.179, 6.837], [0.42, 2.45, 10.444], [1.333, 9.26, 6.794], [5.412, 1.902, 8.011], [2.855, 3.057, 11.207], [9.041, 8.372, 6.362], [5.293, 9.883, 13.539], [1.845, 1.586, 6.693], [9.626, 0.793, 18.853], [5.596, 4.886, 7.737], [4.396, 2.985, 11.666], [6.136, 9.869, 9.746], [3.397, 1.702, 6.283], [0.677, 9.21, 12.523], [3.217, 5.222, 8.477], [0.969, 8.95, 8.351], [6.674, 5.241, 5.476], [6.819, 8.008, 23.889], [9.411, 4.69, 18.502], [10.775, 6.27, 24.262], [2.024, 2.902, 16.799], [8.363, 9.678, 19.161], [9.64, 2.827, 20.547], [2.717, 9.766, 24.31], [5.522, 9.758, 24.259], [3.036, 4.511, 22.486], [10.816, 4.522, 22.299], [4.384, 9.972, 20.439], [6.924, 2.953, 19.876], [2.718, 6.26, 24.304], [8.292, 1.012, 22.498], [6.818, 1.009, 23.886], [7.964, 9.762, 24.315], [0.298, 4.646, 20.199], [10.823, 1.013, 22.302], [8.903, 8.529, 13.274], [10.768, 2.773, 24.253], [3.042, 1.011, 22.494], [4.302, 4.498, 18.636], [5.573, 8.003, 22.301], [8.294, 8.016, 22.505], [3.121, 9.584, 18.817], [1.7, 6.234, 20.455], [4.659, 1.571, 18.481], [5.565, 4.508, 22.293], [2.712, 2.765, 24.304], [1.879, 7.965, 18.55], [5.75, 1.062, 20.192], [9.657, 9.665, 20.722], [2.938, 2.751, 18.571], [0.324, 8.027, 22.31], [9.47, 4.834, 15.819], [8.288, 4.517, 22.492], [4.156, 6.26, 22.776], [7.959, 2.762, 24.304], [9.406, 6.266, 22.789], [1.568, 4.514, 23.882], [3.075, 6.316, 18.956], [5.571, 1.004, 22.298], [1.65, 9.708, 20.394], [5.521, 6.254, 24.254], [5.858, 7.9, 20.145], [9.581, 8.009, 18.712], [0.5, 7.96, 20.186], [8.16, 6.566, 18.08], [5.517, 2.761, 24.251], [6.9, 6.084, 19.841], [10.161, 2.537, 17.264], [1.574, 8.016, 23.892], [1.569, 1.015, 23.887], [1.521, 4.839, 18.414], [4.158, 9.761, 22.781], [7.964, 6.259, 24.313], [9.402, 2.766, 22.779], [4.42, 6.2, 20.662], [10.774, 9.774, 24.273], [4.152, 2.762, 22.775], [4.448, 2.735, 20.693], [7.061, 8.218, 18.512], [6.919, 9.746, 20.55], [8.593, 2.56, 18.66], [7.474, 2.797, 16.963], [6.814, 4.51, 23.881], [0.653, 0.966, 20.173], [9.41, 9.766, 22.793], [3.042, 8.014, 22.497], [5.649, 4.48, 20.223], [1.637, 2.844, 20.101], [9.679, 6.272, 20.701], [8.844, 4.588, 12.817], [4.071, 9.939, 15.175], [3.507, 8.244, 15.029], [10.106, 10.114, 15.84], [3.4, 6.04, 16.798], [5.986, 1.708, 16.973], [4.387, 7.882, 18.84], [4.834, 3.169, 16.33], [0.881, 1.222, 15.946], [2.55, 0.497, 15.126], [0.54, 7.494, 15.017], [9.557, 8.5, 15.117], [2.362, 6.618, 14.976], [7.099, 0.793, 18.511], [3.002, 6.08, 13.239], [4.984, 5.041, 16.458], [7.711, 6.456, 11.432], [0.437, 4.189, 16.909], [6.544, 5.61, 17.211], [5.122, 5.575, 14.683], [10.303, 2.444, 14.655], [5.944, 0.519, 15.66], [4.064, 9.907, 17.087], [8.476, 7.556, 16.284], [2.013, 0.862, 18.52], [10.207, 4.147, 14.102]]}, "run_times": ["melt and quench of 2 cells with the learned potential PET-MAD, 64 runs (170 atoms): 2,147 to 6,907 s each on 4 vCPUs (AMD EPYC, Intel Xeon).", "r²SCAN relaxation, 126 runs (170 atoms): 148 to 974 s each on 16 vCPUs (AMD EPYC, Intel Xeon).", "HSE06 single point, 4 runs (170 atoms): 543 to 800 s each on 16 vCPUs (AMD EPYC, Intel Xeon)."]}